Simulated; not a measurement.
{"formula": "SrMg2CoH8", "space_group": "P-3m1", "property": "magnetic ground state among collinear orders", "method": {"name": "r²SCAN", "program": "dft", "known_error": "On metals of V to Ni other than oxides and halides in our tests, it told rightly whether a magnet has a net moment or is an antiferromagnet in 82 of 96, made strong magnets' net moments 14% too large on average, and gave moments to 13 of 22 that have no magnetic order. Its competing phases and elements may have used any of our builds. Put on one zero, their energies agreed within 0.13 meV per atom in nine of ten, but about one magnetic run in fifty ended in another state."}, "notes": ["The moments are spins alone, and a site's is that within a sphere whose radius is about 0.4 of its atom's shortest bond.", "Plain r²SCAN's moments in the antiferromagnetic metals that we tested were about right where the measured ones are large, but 1 to 2 μB too high where those are about 2 μB or less. Plain r²SCAN also gives moments, small or large, to many metals that have no magnetic order."], "caution": "Some of these results are doubtful; see the notes after them.", "values": {"magnetic_order": "antiferromagnetic", "kind_of_order_is_decided_in_this_method": true, "net_moment_μB_per_formula_unit": 0.0, "site_moments_μB": {"Co": [0.51, -0.51]}, "list_of_orders": [{"order": "the ground state's order (spins opposed in all of the Co–Co pairs at 6.65 Å)", "energy_meV_per_magnetic_atom": -4.0}, {"order": "parallel spins", "energy_meV_per_magnetic_atom": 0}, {"order": "no moments", "energy_meV_per_magnetic_atom": 5.5}]}, "structure": {"cell": {"a": 4.432, "c": 6.651}, "sites": [["Sr", "1a", 0, 0, 0], ["Mg", "2d", "1/3", "2/3", 0.3748], ["Co", "1b", 0, 0, 0.5], ["H", "2d", "1/3", "2/3", 0.0919], ["H", "6i", 0.1631, 0.8369, 0.6409]], "relaxed_in": "r²SCAN", "starting_structure": "a calculated one, made by putting other elements into a structure from the Materials Project or the Crystallography Open Database and relaxing it with the learned potential PET-OMat"}, "ground_state": {"method": "r²SCAN", "program": "dft", "energy_above_hull_meV_per_atom": 4}, "notes_on_the_results": {"notes": ["By their coarse meshes of k-points, the list's energies can be several meV off.", "Spins are parallel out to 4.43 Å, and opposed in all of the Co–Co pairs at 6.65 Å and in none at 7.68 Å. The spins form alternating (001) layers, 6.7 Å apart. DFT often gives a metal weak moments that the real one lacks, so this one's may not be real.", "This is the lowest state found from five collinear starts. The list's distances and energies, per Co, are from rougher runs with fewer k-points, on the structure relaxed from parallel spins. With the full k-points, and relaxed only where that promised a gain, this state lies 5.7 meV per Co below parallel spins. Relaxing this order promised next to no gain, so its structure is the one to which the parallel start relaxed.", "The ground state's Fermi level lies about 1.0 eV above a gap of about 2.1 eV, with 2 electrons between them for every 24 atoms."]}}